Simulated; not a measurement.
{"formula": "CsGdTe2", "space_group": "R-3m", "property": "Mössbauer parameters", "of": {"nucleus": "155Gd"}, "method": {"name": "r²SCAN+rVV10", "program": "dft", "known_error": "In our tests its isomer shifts missed 17 measured ones by 0.02 mm/s on average, of a range of 0.7."}, "notes": ["The parameters are for atoms at rest. Velocities are for the γ ray of 86.5 keV. The coupling is eQVzz, for the ground level's tabulated quadrupole moment Q of +1270 mb (Stone, IAEA, INDC(NDS)-0833, 2021).", "The isomer shift is against a source in SmPd₃, from the density at the nucleus by a straight line that is fitted to the measured shifts of 17 sites. Thirteen of those sites are in closely related silicides, and none is in an oxide. In our tests on three metals, Vzz was 0.4 to 1.6 times the measured one.", "Spin–orbit coupling is left out, which can move the gradients at and beside Gd and Te. In our tests it moved some heavy elements' by next to nothing, and Bi's in Bi₂Se₃ by over half.", "The gradients are those of the magnetic state, whose order, uneven filling of the orbitals or slight distortion can give a site a gradient or an asymmetry that the structure's symmetry forbids.", "The remaining notes are on the crystal's structure and ground state.", "The gap in r²SCAN+rVV10 is typically 20 to 30% too narrow, by our tests.", "With spin–orbit coupling a gap in r²SCAN+rVV10 is usually too narrow, so it needn't be nearer the real one than the gap without.", "r²SCAN+rVV10 can choose the wrong magnetic order, or give one to a crystal that really has none."], "structure": {"cell": {"a": 4.541, "c": 26.573}, "sites": [["Cs", "3a", 0, 0, 0], ["Gd", "3b", 0, 0, 0.5], ["Te", "6c", 0, 0, 0.2309]], "relaxed_in": "r²SCAN+rVV10", "starting_structure": "a calculated one from the Alexandria database"}, "values": {"sites": {"Gd": {"isomer_shift_mm_per_s": 0.54, "quadrupole_coupling_mm_per_s": 0.49, "Vzz_1e21_V_per_m2": 1.12, "asymmetry": 0.06, "Vzz_axis": "along c"}}}, "ground_state": {"method": "r²SCAN+rVV10", "program": "dft", "energy_above_hull_meV_per_atom": 0, "magnetic_order": "antiferromagnetic"}, "notes_on_the_results": {"notes": ["No hyperfine field is given, since in our tests at Eu and Gd its contact part was 3 to 8 times the whole measured field."]}, "run_times": {"this_property": ["r²SCAN+rVV10 single point with electric field gradients (8 atoms, 128 k-points, spin-polarised): 24 s on 16 vCPUs (Intel Xeon)."]}}